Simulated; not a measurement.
{"formula": "Cu2InAlSe4", "space_group": "I-4", "property": "Pockels effect", "method": {"name": "r²SCAN perturbation theory for χ⁽²⁾, the Raman tensors, the Born charges and the vibrations at Γ, in a clamped cell at 0 K and at low optical frequency", "program": "The DFT code, with our own scripts for combining those by Veithen, Gonze and Ghosez's formula", "known_error": "The error of these figures isn't known, since our tests against measurement counted no such run."}, "notes": ["Where copper's 3d shell is filled, it lies too high in r²SCAN, which tends to make the gap far too narrow, so the electrons' response may be several times too large.", "The remaining notes are on the crystal's structure and ground state.", "r²SCAN puts Cu's and Ag's filled d levels too high, so such a compound's gap is typically 0.6 to 1.1 eV too narrow, and can close."], "caution": "Some of these results are doubtful; see the notes after them.", "structure": {"cell": {"a": 5.697, "c": 11.362}, "sites": [["Cu", "2a", 0, 0, 0], ["Cu", "2c", 0, 0.5, 0.25], ["In", "2b", 0, 0, 0.5], ["Al", "2d", 0, 0.5, 0.75], ["Se", "8g", 0.2337, 0.2369, 0.8681]], "relaxed_in": "r²SCAN", "starting_structure": "a calculated one from the Materials Project"}, "values": {"largest_r_pm_per_V": null, "largest_n3r_pm_per_V": null, "largest_n3r_over_the_permittivity_along_the_field_pm_per_V": null}, "ground_state": {"method": "r²SCAN", "program": "dft", "energy_above_hull_meV_per_atom": 4, "magnetic_order": "none"}, "notes_on_the_results": {"notes": ["This run failed a check, so its figures are only in these notes, as calculated, and aren't given as values. In r²SCAN the least direct gap is only 0.69 eV, which is too small for us to rely on a response of third order.", "The electrons' response keeps r²SCAN's own gap, which is about 0.7 eV on its k-mesh, though a mesh can miss the band edges. The cell is clamped, as above its acoustic resonances, so the part that a piezoelectric strain adds is left out.", "r in pm/V, with its electrons' and its ions' parts in brackets, and x, y and z along a, b and c: r₄₁ = +2.15 (+1.20, +0.95), r₆₃ = +2.08 (+1.19, +0.89), r₅₁ = +1.46 (+1.62, −0.16), r₁₃ = +1.41 (+1.60, −0.19), and symmetry gives the rest.", "The largest coefficient for any polarisation of the light and direction of the field is 2.97 pm/V, for light polarised at θ = 54° from z and φ = 28° from x, and a field at θ = 56° from z and φ = 28° from x. The clamped permittivity along that field is 11.0.", "Of that coefficient, taken as positive, the electrons give +2.19 pm/V and the ions +0.78. The ions' largest parts come from the vibrations at 145 cm⁻¹ (+0.41 pm/V, with its kinetic energy 65% on Cu and 25% on Se), 181 cm⁻¹ (+0.31 pm/V, with 64% on Se and 32% on Cu) and 183 cm⁻¹ (+0.21 pm/V, with 66% on Se and 34% on Cu).", "The electrons' refractive index n at low frequency is 2.931 for light polarised across c and 2.914 along it. A field E changes the refractive index n by −n³rE/2.", "The product n³r reaches 74.3 pm/V, for about the same light and field as r.", "The ratio of n³r to the clamped permittivity along the field reaches 6.76 pm/V, for about the same light and field as r."]}, "run_times": {"this_property": ["r²SCAN DFPT Raman tensors and χ⁽²⁾ with their ground state (8 atoms, 4×4×4 k-mesh, 1,200-point k-mesh for the field's response in a reduced basis): 95 min on 32 vCPUs (Intel Xeon).", "r²SCAN DFPT Γ-point phonons, permittivity and Born charges with their ground state (8 atoms, 200 k-points, 1,792-point k-mesh for the field's response in a reduced basis): 21 min on 16 vCPUs (AMD EPYC).", "Together these used 56 vCPU-hours."]}}